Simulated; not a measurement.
{"formula": "MgAg2Ga", "space_group": "P4/mmm", "property": "orbital make-up of the electronic states", "method": {"name": "r²SCAN, with Löwdin's projections of the states", "program": "our DFT code", "known_error": "In our tests on 61 crystals, our DFT code and VASP agreed within 0.05 eV on a centre and 1 point on a share nine times in ten, but another choice of orbitals often changes a share by 10 to 60% of itself, and typically moves a centre by 0.1 eV, or by 0.3 for an early metal's d and 0.7 for a metal's p."}, "notes": ["Our DFT code projects the states on free atoms' orbitals, made orthogonal by Löwdin's method, and our own script averages over energy, so counts and shares are approximate.", "A shell's centre is the mean energy of the middle 80% of its filled states, over all its element's atoms, and its marks are the means around their 10% and 90% points. Its count includes its share of the bonds, so a formally empty shell has one too.", "Energies are from the Fermi level, and states are counted down to −12 eV, or −17 for Ga 4s and Ga 4p. A shell may have gaps between its marks, so its centre is a mean and needn't be a level. Weight in a distant band can pull a mark far out, and the centre too.", "Densities of states are of both spins, and are converged to about 5%, except beside narrow peaks and in dips. Those at the Fermi level are averaged over about 0.1 eV, so beside a steep edge they take in its tail."], "caution": "Some of these results are doubtful; see the notes after them.", "structure": {"cell": {"a": 3.368, "c": 6.145}, "sites": [["Mg", "1a", 0, 0, 0], ["Ag", "2h", 0.5, 0.5, 0.2533], ["Ga", "1b", 0, 0, 0.5]], "relaxed_in": "r²SCAN", "starting_structure": "a calculated one from the Open Quantum Materials Database"}, "values": {"filled_shells": {"Ag 4d": {"electrons_per_atom": 9.8, "centre_eV": -5.45, "lower_mark_eV": -6.3, "upper_mark_eV": -4.5}, "Ga 4s": {"electrons_per_atom": 1.5, "centre_eV": -6.03, "lower_mark_eV": -9.1, "upper_mark_eV": -1.0}, "Ga 4p": {"electrons_per_atom": 2.6, "centre_eV": -3.38, "lower_mark_eV": -7.1, "upper_mark_eV": -0.6}}, "states_at_the_fermi_level_per_eV_per_atom": 0.25, "mean_states_per_eV_per_atom_in_ranges_from_the_fermi_level": {"−1.5 to 0 eV": 0.3, "−0.3 to 0 eV": 0.27, "0 to 0.3 eV": 0.24, "0 to 1.5 eV": 0.25}, "shares_at_the_fermi_level_percent": {"Ga 4p": 39, "Ga 4s": 13, "Ag 4d": 8, "the rest": 40}, "states_at_the_fermi_level_per_eV_per_atom_of_its_element": {"Ag 4d": 0.04, "Ga 4s": 0.13, "Ga 4p": 0.4}}, "ground_state": {"method": "r²SCAN", "program": "our DFT code", "energy_above_hull_meV_per_atom": 42, "magnetic_order": "none"}, "notes_on_the_results": {"notes": ["Within 1.5 eV of the Fermi level the density of states, per eV and atom and averaged over about 0.1 eV, is highest (0.35) at −1.10 eV. Within 1.5 eV of the Fermi level it is lowest (0.21) at +0.50 eV.", "The rest of the states lies in shells that aren't named, such as most elements' outer s, or in no orbital, as between the atoms. At the Fermi level it is so large that the named shells are a poor description. Most metals' empty p shells aren't projected on, so their neighbours' counts and shares take in part of that weight.", "The remaining notes are on the crystal's structure and ground state.", "Another structure of this formula, one from the Materials Project in space group Fm-3m, lies 34 meV per atom below the crystal."]}, "run_times": {"this_property": ["Our DFT code, r²SCAN single point with density of states (4 atoms, 726 k-points, 4,400-point k-mesh for the density of states): 25 s on 4 vCPUs (Intel Xeon)."]}}